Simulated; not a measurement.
{"material": "amorphous SiO₂/largely crystalline HfO₂ with an oxide layer of 75% Mg and 25% Sc", "family": "dipole layers between amorphous silica and largely crystalline hafnia", "design": {"dopant": "Mg", "codopant": "Sc", "share": 25}, "added_cations_1e14_per_cm2": {"Mg": 5.44, "Sc": 1.81}, "method": "Learned potentials made this structure. NEP89 quenched the two films, and PET-MAD relaxed them, and then, with every mass set to 25 u, melted the middle of the stack at 5000 K, held it at 3200 K for 4.5 ps, cooled it to 1400 K in 9 ps and then to 100 K, and relaxed it. r²SCAN at 500 eV (PAW, Γ point, dipole correction) then relaxed it for up to 12 steps, towards 0.12 eV/Å. Atoms tagged 0 stayed where the potentials put them, and those tagged 2 moved as one body. The undoped stacks' and crystalline oxides' values were calculated beforehand in the DFT code, with the same PAW files. A threshold shift is the vacuum step of a blank, which is the same stack with a layer of HfO₂, less this stack's.", "check_against_measurements": "This method missed its check: for six elements, differences between mean shifts were 0.32 V off, where 0.25 was allowed and predicting no change gives 0.44. That supports a large change's direction, and not its size. The other quantities are unchecked. Measured with Sc alone, in other stacks: −0.05 V for a whole film of its oxide, with fixed charge taken out (Adachi et al., ECS Transactions 11(4), 157, 2007).", "limits": "There is no silicon channel, gate metal or fixed charge, and the layer was put at the interface by hand. The potentials have no explicit long-range electrostatics. PET-MAD's energies favour large dipoles more than r²SCAN's do, so it probably exaggerates differences between layers. The slab's free faces can set its gap. The melt's height is fixed by an assumed volume for each oxide, which the added thickness mostly repeats.", "note": "This is one small glass. Its step scatters from glass to glass by 0.6 to 1.2 V, depending on the layer, so only the mean of many is a prediction. A state's shares are as the DFT code divides it among the atoms, and another division would give other shares.", "zero_of_the_shifts": "The blank only adds HfO₂ to HfO₂, which should shift nothing, yet its vacuum step lies 0.26 ± 0.05 V from that of the stack with no layer, for an unknown cause. So the zero of these shifts is unsure by about that much, and those from the blank were mostly more negative than the measured ones.", "threshold_shift_of_all_cells_V": {"mean": -0.385, "standard_error": 0.079, "cells": 128, "mean_from_the_stack_with_no_layer": -0.121}, "r2SCAN": {"vacuum_step_hafnia_less_silica_eV": -2.204, "slab_gap_eV": 3.236, "highest_filled_state_shares": {"O": 0.95, "Si": 0.04, "Hf": 0.0, "Mg": 0.01, "Sc": 0.0}, "lowest_empty_state_shares": {"O": 0.39, "Si": 0.0, "Hf": 0.59, "Mg": 0.01, "Sc": 0.01}, "threshold_shift_V": 0.685, "largest_force_left_eV_per_angstrom": 0.114, "dopants": {"Mg": {"effective_coordination_number": 3.94, "oxygen_bond_angstrom": 1.987, "share_of_its_oxygens_on_Si": 0.5, "share_of_its_oxygens_on_Hf": 0.5}, "Sc": {"effective_coordination_number": 5.07, "oxygen_bond_angstrom": 2.088, "share_of_its_oxygens_on_Si": 0.22, "share_of_its_oxygens_on_Hf": 0.78}}, "Si_O_Si_bridges": 41, "oxygens_on_one_Si": 14, "O_O_bonds": 0}, "structure_from_the_learned_potentials": {"cell_angstrom": [10.5, 10.5, 28.0], "elements": "O Si O Si O O O Si O O Si Si O O Si Si O Si O Si O O O O O O Si O O Si Si O Si O O O O O O O O O Si O Si Si Si Si O O O O O O O O Si Si O O O O Si Si O O Si O O O O Si O O Hf O Hf O O O O O O O Hf Hf O Hf O O O O O O O O O O O Hf O Hf O O O Hf Hf O Hf O Hf O O O O Hf O O O O O Hf Hf Hf O Hf O Hf O O O O O Hf Hf O Hf Hf Hf O Hf O Hf O O Mg O O Sc O O Mg O O Mg Mg Mg O O Mg Sc", "tags": "10011010111001110001011000111001110010000001100101111000100010110011111012112111111111122212211122222221211122212221212122211111222121122221112211111111111111111", "positions_angstrom": [[5.79, 0.673, 12.116], [8.084, 5.656, 6.439], [2.458, 1.23, 7.635], [1.105, 0.847, 11.814], [4.009, 6.076, 9.756], [4.621, 7.228, 5.344], [2.682, 2.941, 9.677], [8.967, 0.831, 7.023], [9.721, 7.394, 16.967], [5.859, 8.328, 10.434], [2.812, 3.325, 11.246], [7.81, 8.662, 6.641], [7.625, 8.585, 8.274], [8.341, 6.969, 10.434], [2.984, 6.189, 11.011], [6.656, 9.251, 9.441], [8.011, 5.58, 8.068], [2.859, 3.557, 5.606], [8.404, 7.239, 6.112], [7.631, 6.002, 14.23], [5.014, 1.647, 7.082], [1.269, 3.415, 14.16], [2.216, 2.043, 12.117], [6.356, 9.006, 6.008], [0.539, 3.223, 7.804], [4.599, 8.04, 7.807], [6.778, 1.235, 10.911], [9.296, 4.829, 10.497], [6.05, 6.286, 14.437], [5.016, 5.669, 5.758], [3.93, 6.607, 8.234], [7.48, 10.434, 10.264], [1.223, 7.414, 9.009], [2.151, 4.821, 11.277], [9.648, 1.973, 6.075], [4.716, 5.544, 7.336], [1.048, 0.807, 10.203], [10.43, 6.488, 8.791], [6.643, 5.344, 5.674], [5.637, 10.237, 8.597], [2.336, 6.854, 7.991], [2.965, 3.714, 7.218], [6.07, 1.26, 8.229], [7.861, 2.17, 11.703], [6.469, 0.008, 13.465], [10.417, 3.417, 6.285], [4.815, 8.59, 6.278], [10.099, 7.206, 15.364], [9.85, 0.458, 8.318], [9.855, 9.479, 10.757], [8.126, 4.779, 15.248], [1.514, 9.949, 12.517], [1.823, 7.296, 10.588], [3.967, 4.629, 5.011], [7.546, 1.38, 7.582], [0.984, 8.976, 8.883], [8.762, 1.579, 12.926], [3.644, 0.997, 6.493], [3.87, 9.921, 6.063], [9.304, 4.615, 6.054], [4.051, 3.53, 12.314], [1.226, 3.705, 5.302], [8.979, 5.954, 9.306], [8.976, 6.008, 11.638], [8.76, 9.914, 6.236], [3.258, 1.998, 5.246], [0.063, 10.163, 9.527], [5.977, 9.001, 13.651], [6.055, 2.051, 9.685], [10.161, 6.685, 12.434], [8.094, 0.151, 13.337], [2.073, 2.758, 8.17], [1.185, 5.898, 18.692], [3.165, 9.105, 21.167], [9.939, 1.748, 17.963], [8.154, 1.859, 17.021], [1.413, 7.991, 21.453], [5.292, 9.277, 16.76], [8.494, 5.534, 19.156], [1.664, 8.347, 19.254], [8.608, 7.228, 14.672], [3.499, 6.658, 16.797], [10.224, 10.302, 18.085], [0.371, 2.132, 16.325], [3.056, 6.501, 18.745], [10.248, 4.709, 19.189], [3.154, 0.868, 14.746], [10.164, 0.078, 22.555], [8.412, 4.175, 22.981], [4.911, 4.175, 22.989], [3.754, 4.68, 18.431], [8.415, 1.37, 22.93], [1.415, 9.429, 22.979], [4.594, 8.124, 19.266], [6.796, 10.489, 18.632], [8.588, 2.696, 19.357], [10.162, 9.105, 21.166], [8.412, 9.427, 22.981], [4.912, 6.618, 22.932], [3.164, 5.325, 22.557], [10.16, 1.328, 20.971], [3.165, 0.074, 22.558], [1.41, 6.619, 22.924], [8.347, 8.265, 19.3], [1.409, 1.371, 22.928], [10.18, 8.47, 18.596], [7.908, 5.542, 17.32], [5.605, 1.886, 16.995], [6.663, 0.076, 22.558], [3.166, 3.855, 21.166], [8.411, 2.74, 21.455], [0.361, 5.76, 15.251], [6.659, 3.856, 21.168], [3.165, 1.328, 20.975], [4.914, 9.426, 22.985], [3.119, 2.892, 14.227], [6.658, 6.579, 20.976], [3.263, 3.041, 16.43], [6.66, 9.107, 21.165], [1.178, 2.882, 19.145], [10.163, 6.578, 20.971], [8.412, 7.991, 21.455], [6.662, 5.324, 22.559], [10.231, 3.699, 15.288], [4.908, 2.519, 19.386], [6.912, 2.725, 15.573], [6.726, 7.109, 17.121], [3.144, 2.68, 18.397], [1.416, 4.177, 22.981], [3.164, 6.578, 20.974], [4.916, 1.369, 22.934], [5.312, 3.563, 14.714], [8.414, 6.616, 22.925], [4.467, 0.486, 16.251], [6.75, 1.894, 18.722], [10.164, 3.853, 21.166], [4.913, 7.988, 21.456], [1.415, 2.74, 21.454], [10.164, 5.325, 22.554], [9.741, 4.235, 17.303], [6.409, 8.6, 18.437], [3.25, 0.637, 17.922], [4.912, 2.738, 21.458], [6.662, 1.33, 20.974], [7.791, 5.536, 12.689], [4.837, 5.105, 13.301], [8.676, 2.56, 14.255], [3.458, 8.302, 14.607], [2.394, 6.744, 15.072], [6.083, 0.908, 14.777], [10.291, 1.445, 12.535], [3.143, 9.731, 19.254], [6.484, 4.187, 17.171], [3.358, 5.049, 14.653], [2.128, 9.676, 14.311], [5.317, 7.97, 15.286], [5.147, 8.137, 12.119], [3.918, 6.606, 12.259], [0.74, 8.254, 14.9], [0.382, 8.373, 11.887], [4.478, 4.732, 16.401]]}, "structure_after_r2SCAN": {"cell_angstrom": [10.5, 10.5, 28.0], "elements": "O Si O Si O O O Si O O Si Si O O Si Si O Si O Si O O O O O O Si O O Si Si O Si O O O O O O O O O Si O Si Si Si Si O O O O O O O O Si Si O O O O Si Si O O Si O O O O Si O O Hf O Hf O O O O O O O Hf Hf O Hf O O O O O O O O O O O Hf O Hf O O O Hf Hf O Hf O Hf O O O O Hf O O O O O Hf Hf Hf O Hf O Hf O O O O O Hf Hf O Hf Hf Hf O Hf O Hf O O Mg O O Sc O O Mg O O Mg Mg Mg O O Mg Sc", "tags": "10011010111001110001011000111001110010000001100101111000100010110011111012112111111111122212211122222221211122212221212122211111222121122221112211111111111111111", "positions_angstrom": [[5.695, 0.751, 12.092], [8.084, 5.656, 6.439], [2.458, 1.23, 7.635], [0.973, 0.824, 11.849], [3.978, 6.058, 9.756], [4.621, 7.228, 5.344], [2.655, 2.901, 9.688], [8.967, 0.831, 7.023], [9.388, 7.463, 16.962], [5.86, 8.29, 10.411], [2.691, 3.311, 11.246], [7.81, 8.662, 6.641], [7.625, 8.585, 8.274], [8.364, 6.945, 10.447], [2.917, 6.167, 10.983], [6.646, 9.242, 9.439], [8.011, 5.58, 8.068], [2.859, 3.557, 5.606], [8.404, 7.239, 6.112], [7.47, 6.01, 14.134], [5.014, 1.647, 7.082], [1.002, 3.468, 14.176], [2.022, 2.086, 12.151], [6.356, 9.006, 6.008], [0.539, 3.223, 7.804], [4.599, 8.04, 7.807], [6.738, 1.241, 10.906], [9.322, 4.802, 10.477], [5.896, 6.352, 14.226], [5.016, 5.669, 5.758], [3.93, 6.607, 8.234], [7.439, 10.421, 10.298], [1.215, 7.417, 8.992], [2.051, 4.814, 11.222], [9.648, 1.973, 6.075], [4.716, 5.544, 7.336], [0.95, 0.824, 10.24], [10.43, 6.488, 8.791], [6.643, 5.344, 5.674], [5.637, 10.237, 8.597], [2.336, 6.854, 7.991], [2.965, 3.714, 7.218], [6.07, 1.26, 8.229], [7.836, 2.149, 11.707], [6.27, 0.058, 13.467], [10.417, 3.417, 6.285], [4.815, 8.59, 6.278], [9.858, 7.257, 15.382], [9.85, 0.458, 8.318], [9.812, 9.446, 10.739], [7.848, 4.802, 15.22], [1.445, 9.924, 12.5], [1.786, 7.295, 10.572], [3.967, 4.629, 5.011], [7.546, 1.38, 7.582], [0.984, 8.976, 8.883], [8.636, 1.55, 12.99], [3.644, 0.997, 6.493], [3.87, 9.921, 6.063], [9.304, 4.615, 6.054], [3.892, 3.518, 12.344], [1.226, 3.705, 5.302], [8.986, 5.939, 9.305], [8.998, 5.963, 11.631], [8.76, 9.914, 6.236], [3.258, 1.998, 5.246], [0.034, 10.147, 9.524], [5.748, 9.062, 13.628], [6.048, 2.062, 9.672], [10.169, 6.643, 12.454], [7.902, 0.164, 13.42], [2.073, 2.758, 8.17], [0.796, 5.859, 18.736], [2.742, 9.136, 21.165], [9.572, 1.788, 17.977], [7.801, 1.881, 17.04], [0.989, 8.022, 21.451], [4.979, 9.301, 16.72], [8.106, 5.648, 19.097], [1.242, 8.351, 19.257], [8.404, 7.251, 14.623], [3.121, 6.621, 16.842], [9.853, 10.345, 18.116], [0.078, 2.182, 16.388], [2.646, 6.473, 18.761], [9.804, 4.724, 19.19], [2.898, 0.891, 14.748], [9.74, 0.109, 22.554], [7.988, 4.207, 22.98], [4.487, 4.206, 22.987], [3.361, 4.662, 18.474], [7.991, 1.401, 22.928], [0.992, 9.461, 22.977], [4.192, 8.151, 19.254], [6.358, 10.531, 18.635], [8.194, 2.765, 19.365], [9.739, 9.136, 21.164], [7.988, 9.458, 22.979], [4.489, 6.649, 22.93], [2.741, 5.356, 22.556], [9.736, 1.359, 20.969], [2.742, 0.106, 22.556], [0.986, 6.65, 22.922], [7.923, 8.331, 19.292], [0.985, 1.402, 22.926], [9.769, 8.519, 18.612], [7.569, 5.62, 17.247], [5.274, 1.961, 16.975], [6.24, 0.107, 22.556], [2.742, 3.887, 21.165], [7.988, 2.771, 21.454], [0.104, 5.802, 15.331], [6.236, 3.888, 21.166], [2.741, 1.36, 20.974], [4.49, 9.457, 22.983], [2.85, 2.912, 14.225], [6.234, 6.61, 20.974], [2.906, 3.056, 16.443], [6.237, 9.138, 21.164], [0.768, 2.877, 19.163], [9.739, 6.609, 20.969], [7.988, 8.022, 21.453], [6.238, 5.356, 22.558], [9.973, 3.732, 15.307], [4.499, 2.525, 19.38], [6.636, 2.762, 15.564], [6.362, 7.173, 17.042], [2.73, 2.668, 18.392], [0.992, 4.208, 22.979], [2.741, 6.61, 20.972], [4.493, 1.4, 22.932], [5.014, 3.575, 14.75], [7.991, 6.648, 22.923], [4.185, 0.523, 16.249], [6.355, 1.939, 18.718], [9.74, 3.885, 21.164], [4.489, 8.02, 21.455], [0.991, 2.771, 21.452], [9.74, 5.356, 22.553], [9.358, 4.258, 17.306], [6.003, 8.631, 18.406], [2.929, 0.637, 17.905], [4.488, 2.769, 21.456], [6.238, 1.362, 20.972], [7.808, 5.467, 12.655], [4.608, 5.095, 13.34], [8.481, 2.567, 14.285], [3.234, 8.285, 14.649], [2.136, 6.754, 15.065], [5.834, 0.947, 14.774], [10.172, 1.33, 12.668], [2.741, 9.71, 19.216], [6.152, 4.261, 17.154], [3.109, 5.071, 14.666], [1.929, 9.667, 14.321], [5.134, 7.994, 15.231], [5.141, 8.028, 12.084], [3.802, 6.59, 12.254], [0.508, 8.298, 14.946], [0.354, 8.332, 11.847], [4.126, 4.714, 16.468]]}, "run_times": ["melt and quench of 2 cells with the learned potential PET-MAD, 64 runs (161 atoms): 1,972 to 5,791 s each on 4 vCPUs (AMD EPYC, Intel Xeon).", "r²SCAN relaxation, 128 runs (161 atoms): 85 to 767 s each on 16 vCPUs (AMD EPYC, Intel Xeon).", "HSE06 single point, 4 runs (161 atoms): 411 to 1,130 s each on 16 vCPUs (AMD EPYC, Intel Xeon)."]}